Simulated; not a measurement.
{"formula": "SrCaGaSn", "space_group": "Amm2", "property": "orbital make-up of the electronic states", "method": {"name": "r²SCAN, with Löwdin's projections of the states", "program": "our DFT code", "known_error": "In our tests on 61 crystals, our DFT code and VASP agreed within 0.05 eV on a centre and 1 point on a share nine times in ten, but another choice of orbitals often changes a share by 10 to 60% of itself, and typically moves a centre by 0.1 eV, or by 0.3 for an early metal's d and 0.7 for a metal's p."}, "notes": ["Our DFT code projects the states on free atoms' orbitals, made orthogonal by Löwdin's method, and our own script averages over energy, so counts and shares are approximate.", "A shell's centre is the mean energy of the middle 80% of its filled states, over all its element's atoms, and its marks are the means around their 10% and 90% points. Its count includes its share of the bonds, so a formally empty shell has one too.", "Energies are from the Fermi level, and states are counted down to −17 eV. A shell may have gaps between its marks, so its centre is a mean and needn't be a level. Weight in a distant band can pull a mark far out, and the centre too.", "Densities of states are of both spins, and are converged to about 5%, except beside narrow peaks and in dips. Those at the Fermi level are averaged over about 0.1 eV, so beside a steep edge they take in its tail.", "The rest of the states lies in shells that aren't named, such as most elements' outer s, or in no orbital, as between the atoms. Most metals' empty p shells aren't projected on, so their neighbours' counts and shares take in part of that weight.", "The empty d shells of Sr and Ca are projected on for the shares, and not for the counts.", "The d shells of Sr and Ca are wide enough to take in part of the neighbours' states, so their weight at the Fermi level can be too high.", "These states are calculated without spin–orbit coupling, which would split Sn 5p."], "structure": {"cell": {"a": 4.409, "b": 4.711, "c": 11.832}, "sites": [["Sr", "2a", 0, 0, 0], ["Ca", "2b", 0.5, 0, 0.2773], ["Ga", "2b", 0.5, 0, 0.5703], ["Sn", "2a", 0, 0, 0.7139]], "relaxed_in": "r²SCAN", "starting_structure": "a calculated one from the Alexandria database"}, "values": {"filled_shells": {"Ga 4s": {"electrons_per_atom": 1.5, "centre_eV": -5.77, "lower_mark_eV": -8.3, "upper_mark_eV": -2.7}, "Ga 4p": {"electrons_per_atom": 2.8, "centre_eV": -1.54, "lower_mark_eV": -5.2, "upper_mark_eV": -0.4}, "Sn 5s": {"electrons_per_atom": 1.5, "centre_eV": -7.07, "lower_mark_eV": -8.5, "upper_mark_eV": -3.9}, "Sn 5p": {"electrons_per_atom": 3.6, "centre_eV": -1.73, "lower_mark_eV": -4.6, "upper_mark_eV": -0.6}}, "states_at_the_fermi_level_per_eV_per_atom": 0.29, "mean_states_per_eV_per_atom_in_ranges_from_the_fermi_level": {"−1.5 to 0 eV": 0.67, "−0.3 to 0 eV": 0.36, "0 to 0.3 eV": 0.27, "0 to 1.5 eV": 0.46}, "shares_at_the_fermi_level_percent": {"Ga 4p": 38, "Sr 4d": 25, "Ca 3d": 18, "Sn 5p": 14, "Ga 4s": 1, "the rest": 4}, "states_at_the_fermi_level_per_eV_per_atom_of_its_element": {"Sr 4d": 0.28, "Ca 3d": 0.21, "Ga 4s": 0.01, "Ga 4p": 0.43, "Sn 5s": 0.002, "Sn 5p": 0.16}}, "ground_state": {"method": "r²SCAN", "program": "our DFT code", "energy_above_hull_meV_per_atom": 57, "magnetic_order": "none"}, "notes_on_the_results": {"notes": ["Within 1.5 eV of the Fermi level the density of states, per eV and atom and averaged over about 0.1 eV, is highest (1.18) at −0.80 eV. It stays above half of that from −1.38 to −0.43 eV. Within 1.5 eV of the Fermi level it is lowest (0.27) at +0.10 eV."]}, "run_times": {"this_property": ["Our DFT code, r²SCAN single point with density of states, 2 runs (4 atoms, 8×8×8 k-mesh, 15×15×15 k-mesh for the density of states): 23 to 25 s each on 16 vCPUs (AMD EPYC).", "Of these, the runs added for the analysis of the shells (methods run: r²SCAN) used 6.1 vCPU-minutes.", "Of these, the runs added for the analysis of the Fermi level (methods run: r²SCAN) used 6.7 vCPU-minutes.", "A calculation may also rest on runs that weren't added for it."]}}